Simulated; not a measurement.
{"formula": "AgAlSeS", "space_group": "I2_12_12_1", "property": "electronic permittivity and Born charges", "method": {"name": "HSE06 perturbation theory, with the ions held, on the structure from r²SCAN", "program": "dft", "known_error": "In our tests of HSE06 on 19 crystals without moments, the electronic permittivity was typically 2% from the measured one, and at worst 35% too low."}, "notes": ["The indices and the reflectance, at normal incidence, hold well below the gap and above the vibrations, and the polarisability is by Clausius and Mossotti's relation. A single permittivity is a mean over directions, and the single index and the reflectance follow from the mean electronic permittivity. The principal indices are listed lowest first, and the birefringence is their spread.", "Tensors have x along a and y in the plane of a and b, and a Born tensor is that of the atom at its site's listed position, with a row for each direction of the field.", "The structure's stability wasn't tested in HSE06.", "The remaining notes are on the crystal's structure and ground state.", "r²SCAN puts Cu's and Ag's filled d levels too high, so such a compound's gap is typically 0.6 to 1.1 eV too narrow, and can close."], "values": {"electronic_permittivity": 5.43, "refractive_index": 2.33, "principal_refractive_indices": [2.296, 2.331, 2.365], "birefringence": 0.069, "reflectance_below_the_gap": 0.16, "electronic_polarisability_Å3_per_formula_unit": 13.0, "electronic_permittivity_tensor": [[5.44, 0, 0], [0, 5.59, 0], [0, 0, 5.27]], "born_charges_e": [{"site": "Ag", "mean": 1.11, "tensor": [[1.19, 0.03, 0], [-0.06, 1.18, 0], [0, 0, 0.96]]}, {"site": "Al", "mean": 2.61, "tensor": [[2.56, 0.07, 0], [-0.13, 2.61, 0], [0, 0, 2.67]]}, {"site": "Se", "mean": -1.74, "tensor": [[-1.57, 0, 0], [0, -1.92, -0.56], [0, -0.49, -1.73]]}, {"site": "S", "mean": -1.98, "tensor": [[-2.18, 0, -0.74], [0, -1.87, 0], [-0.64, 0, -1.9]]}]}, "structure": {"cell": {"a": 5.763, "b": 5.96, "c": 10.63}, "sites": [["Ag", "4c", 0, 0.25, 0.1068], ["Al", "4c", 0, 0.25, 0.6213], ["Se", "4a", 0.2801, 0, 0.25], ["S", "4b", 0.25, 0.5515, 0]], "relaxed_in": "r²SCAN", "starting_structure": "a calculated one from the Open Quantum Materials Database"}, "ground_state": {"method": "r²SCAN", "program": "dft", "energy_above_hull_meV_per_atom": 4, "magnetic_order": "none"}, "run_times": {"this_property": ["HSE06 single point (8 atoms, 3×3×3 k-mesh): 13 s on 16 vCPUs (AMD EPYC).", "HSE06 DFPT permittivity and Born charges with their ground state (8 atoms, 3×3×3 k-mesh, 4×4×4 k-mesh for the field's response in a reduced basis, 8×8×8 k-mesh for the sum of the electric susceptibility, 2×2×2 k-mesh for the exact exchange in that response): 7.1 min on 32 vCPUs (AMD EPYC).", "Together these used 3.9 vCPU-hours."]}}